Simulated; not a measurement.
{"formula": "Y6Si2Se3S", "space_group": "C2/m", "property": "Bader charges", "method": {"name": "r²SCAN, with Bader's analysis of the density", "program": "our DFT code", "known_error": "In our tests on over 100 crystals, our DFT code's and VASP's mean charges of an element differed by 0.01 e in the median, and by about 0.3 e at most, in perchlorates, where our DFT code's match a calculation with all the electrons."}, "notes": ["A Bader charge is not an oxidation state: in a salt it's usually smaller, and in an alloy it also counts how the atoms share the space.", "Our own script averages the atoms' charges, and gives any maximum of the density on a bond between two like atoms of a non-metal or metalloid to those atoms.", "Electrons between the atoms, as in an electride, count as an atom's unless the density has a maximum there."], "structure": {"cell": {"a": 17.843, "b": 4.069, "c": 8.199, "beta": 103.87}, "sites": [["Y", "4i", 0.1648, 0, 0.5951], ["Y", "4i", 0.1695, 0, 0.0752], ["Y", "4i", 0.4939, 0, 0.2547], ["Si", "4i", 0.3342, 0, 0.1688], ["Se", "2a", 0, 0, 0], ["Se", "4i", 0.3358, 0, 0.6647], ["S", "2c", 0, 0, 0.5]], "relaxed_in": "r²SCAN", "starting_structure": "a calculated one from the Alexandria database"}, "values": {"mean_charges_e": {"Y": 1.75, "Si": -2.16, "Se": -1.52, "S": -1.62}, "mean_basin_volumes_Å3": {"Y": 16.0, "Si": 33.5, "Se": 32.5, "S": 28.8}}, "ground_state": {"method": "r²SCAN", "program": "our DFT code", "energy_above_hull_meV_per_atom": 18, "magnetic_order": "none"}, "run_times": {"this_property": ["Our DFT code, r²SCAN single point with Bader charges (12 atoms, 288 k-points): 13 s on 16 vCPUs (AMD EPYC)."]}}